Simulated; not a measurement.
{"formula": "Y3Pt3InSn2", "space_group": "Amm2", "property": "orbital make-up of the electronic states", "method": {"name": "r²SCAN, with Löwdin's projections of the states", "program": "our DFT code", "known_error": "In our tests on 61 crystals, our DFT code and VASP agreed within 0.05 eV on a centre and 1 point on a share nine times in ten, but another choice of orbitals often changes a share by 10 to 60% of itself, and typically moves a centre by 0.1 eV, or by 0.3 for an early metal's d and 0.7 for a metal's p."}, "notes": ["Our DFT code projects the states on free atoms' orbitals, made orthogonal by Löwdin's method, and our own script averages over energy, so counts and shares are approximate.", "A shell's centre is the mean energy of the middle 80% of its filled states, over all its element's atoms, and its marks are the means around their 10% and 90% points. Its count includes its share of the bonds, so a formally empty shell has one too.", "Energies are from the Fermi level, and states are counted down to −12 eV, or −17 for Y 4d, In 5s, In 5p, Sn 5s and Sn 5p. A shell may have gaps between its marks, so its centre is a mean and needn't be a level. Weight in a distant band can pull a mark far out, and the centre too.", "Densities of states are of both spins, and are converged to about 5%, except beside narrow peaks and in dips. Those at the Fermi level are averaged over about 0.1 eV, so beside a steep edge they take in its tail.", "The rest of the states lies in shells that aren't named, such as most elements' outer s, or in no orbital, as between the atoms. Most metals' empty p shells aren't projected on, so their neighbours' counts and shares take in part of that weight.", "The d shell of Y is wide enough to take in part of the neighbours' states, so its weight in the filled states and at the Fermi level can be too high.", "These states are calculated without spin–orbit coupling, which would split In 5p, Pt 5d and Sn 5p."], "structure": {"cell": {"a": 3.891, "b": 13.17, "c": 7.59}, "sites": [["Y", "2a", 0, 0, 0], ["Y", "4d", 0, 0.2009, 0.3876], ["Pt", "2a", 0, 0, 0.5972], ["Pt", "4e", 0.5, 0.1674, 0.0901], ["In", "2b", 0.5, 0, 0.3302], ["Sn", "4e", 0.5, 0.1307, 0.7209]], "relaxed_in": "r²SCAN", "starting_structure": "a calculated one from the Open Quantum Materials Database"}, "values": {"filled_shells": {"Y 4d": {"electrons_per_atom": 2.1, "centre_eV": -2.7, "lower_mark_eV": -6.3, "upper_mark_eV": -0.4}, "Pt 5d": {"electrons_per_atom": 9.0, "centre_eV": -3.59, "lower_mark_eV": -4.7, "upper_mark_eV": -2.3}, "In 5s": {"electrons_per_atom": 1.1, "centre_eV": -6.08, "lower_mark_eV": -7.8, "upper_mark_eV": -2.1}, "In 5p": {"electrons_per_atom": 2.3, "centre_eV": -2.72, "lower_mark_eV": -6.2, "upper_mark_eV": -0.4}, "Sn 5s": {"electrons_per_atom": 1.3, "centre_eV": -7.97, "lower_mark_eV": -9.7, "upper_mark_eV": -2.9}, "Sn 5p": {"electrons_per_atom": 2.9, "centre_eV": -3.17, "lower_mark_eV": -5.9, "upper_mark_eV": -0.6}}, "states_at_the_fermi_level_per_eV_per_atom": 0.35, "mean_states_per_eV_per_atom_in_ranges_from_the_fermi_level": {"−1.5 to 0 eV": 0.5, "−0.3 to 0 eV": 0.41, "0 to 0.3 eV": 0.36, "0 to 1.5 eV": 0.39}, "shares_at_the_fermi_level_percent": {"Y 4d": 43, "Sn 5p": 18, "Pt 5d": 12, "In 5p": 9, "Sn 5s": 1, "In 5s": 1, "the rest": 16}, "states_at_the_fermi_level_per_eV_per_atom_of_its_element": {"Y 4d": 0.45, "Pt 5d": 0.13, "In 5s": 0.016, "In 5p": 0.28, "Sn 5s": 0.014, "Sn 5p": 0.29}}, "ground_state": {"method": "r²SCAN", "program": "our DFT code", "energy_above_hull_meV_per_atom": 0, "magnetic_order": "none"}, "notes_on_the_results": {"notes": ["Within 1.5 eV of the Fermi level the density of states, per eV and atom and averaged over about 0.1 eV, is highest (0.75) at +1.45 eV. Within 1.5 eV of the Fermi level it is lowest (0.21) at +0.65 eV."]}, "run_times": {"this_property": ["Our DFT code, r²SCAN single point with density of states (9 atoms, 324 k-points, 1,700-point k-mesh for the density of states): 51 s on 16 vCPUs (AMD EPYC)."]}}